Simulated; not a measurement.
{"formula": "TiIrAs", "space_group": "F-43m", "property": "refractive index and optical absorption", "method": {"name": "r²SCAN by independent particles, moved to HSE06's gap, without excitons, local fields, phonons or spin–orbit coupling", "program": "dft", "known_error": "In our tests on 54 crystals with direct gaps over 1.2 eV, it missed the refractive index measured below the gap by 3% on average, while Abbe numbers were about a quarter too high, and absorption near the edge was often only half the measured."}, "notes": ["The onsets share the error of HSE06's gap. In our tests on nine compounds of Pd, Pt or Ir without moments, none an oxide, fluoride or chloride, HSE06 missed the measured gap by 0.3 eV on average, either way.", "The remaining notes are on the crystal's structure and ground state.", "The gap in r²SCAN is typically 20 to 30% too narrow, by our tests.", "With spin–orbit coupling a gap in r²SCAN is usually too narrow, so it needn't be nearer the real one than the gap without."], "caution": "Some of these results are doubtful; see the notes after them.", "values": {"refractive_index_at_long_wavelengths": 3.94, "electronic_permittivity": 15.5, "refractive_index_at_589_nm": 4.73, "abbe_number": null, "onset_of_direct_absorption_at_1_per_μm_eV": 1.6, "onset_above_band_gap_eV": 0.05, "onset_of_direct_absorption_at_10_per_μm_eV": 2.47, "direct_absorption_at_589_nm_per_μm": 4.8, "efficiency_of_an_ideal_solar_cell_0.5_μm_thick_by_direct_absorption_percent": 28.8}, "structure": {"cell": {"a": 5.901}, "sites": [["Ti", "4a", 0, 0, 0], ["Ir", "4c", 0.25, 0.25, 0.25], ["As", "4b", 0.5, 0.5, 0.5]], "relaxed_in": "r²SCAN", "starting_structure": "a calculated one from the Open Quantum Materials Database"}, "ground_state": {"method": "r²SCAN", "program": "dft", "energy_above_hull_meV_per_atom": 0, "magnetic_order": "none"}, "notes_on_the_results": {"notes": ["Every transition is moved up by 0.42 eV, which makes the least direct gap 1.55 eV, as in HSE06. That is also its band gap.", "The transition across r²SCAN's least direct gap, at Γ, is allowed: its Kane energy 2|p|²/m is 3.20 eV, as a mean over polarisations. That is summed over the 3 transitions within about 0.03 eV of the lowest.", "Up to 9 eV, the mean ε₂, smoothed, has peaks of 34 at 3.3 eV, 26 at 4.9 eV, 12 at 7.1 eV and 11 at 8.0 eV.", "Light of 589 nm lies above the direct gap, so the index there is the real part of a complex one, which we haven't tested and which can change fast with the wavelength. The index rises by 1.1276 from 656 to 486 nm, for an Abbe number of 3.3, which doesn't count, since the crystal absorbs at or near those wavelengths.", "Sunlight (AM1.5G) offers 27.3 mA/cm² above the band gap of 1.55 eV, of which a film 500 nm thick on a mirror, with no reflection at its front, absorbs 25.0. With only the radiative loss of a perfect absorber with that gap, a film's efficiency would be 28.8%.", "Spin–orbit coupling, which is left out, narrows the least direct gap by 0.13 eV, and may move the onsets by as much."]}, "run_times": {"this_property": ["HSE06 single point with band energies (3 atoms, 7×7×7 k-mesh, bands at 3 k-points): 12 s on 16 vCPUs (AMD EPYC).", "r²SCAN single point with independent-particle optics, 2 runs (3 atoms, 7×7×7 k-mesh): 7 s (1 k-point for the optics, 15 empty bands) and 13 s (22 empty bands) on 4 vCPUs (AMD EPYC).", "Together these used 4.5 vCPU-minutes."]}}